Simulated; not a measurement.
{"formula": "C8H6N4", "space_group": "P-1", "property": "band gap", "method": {"name": "HSE06, without phonons or spin–orbit coupling, but for the values that name the coupling", "program": "dft", "known_error": "In our tests on crystals of molecules or rare-gas atoms, HSE06's gap was 2 to 4.6 eV narrower than our G₀W₀'s and 3.8 narrower than one measured band gap, though 0.3 above one edge of absorption."}, "notes": ["HSE06's band edges were sought on its k-mesh, at points where the ground state's bands lie at or near their edges, and where its own levels pointed to a narrower gap. So a place that symmetry doesn't fix is usually taken from those bands, and is only rough.", "Coordinates of k are in the reciprocal axes of the conventional cell."], "structure": {"cell": {"a": 7.879, "b": 9.675, "c": 10.331, "alpha": 88.2, "beta": 71.58, "gamma": 72.56}, "sites": [["C", "2i", 0.0544, 0.2911, 0.434], ["C", "2i", 0.1352, 0.1211, 0.9099], ["C", "2i", 0.1945, 0.4678, 0.8124], ["C", "2i", 0.1995, 0.3634, 0.3903], ["C", "2i", 0.2043, 0.3598, 0.9061], ["C", "2i", 0.2119, 0.0196, 0.4108], ["C", "2i", 0.2349, 0.9143, 0.3108], ["C", "2i", 0.236, 0.5948, 0.832], ["C", "2i", 0.2527, 0.3721, 0.0228], ["C", "2i", 0.2803, 0.9862, 0.5206], ["C", "2i", 0.2815, 0.6089, 0.9484], ["C", "2i", 0.2884, 0.4998, 0.0422], ["C", "2i", 0.3293, 0.7682, 0.3181], ["C", "2i", 0.3153, 0.0057, 0.8697], ["C", "2i", 0.3732, 0.8413, 0.5263], ["C", "2i", 0.397, 0.734, 0.4271], ["H", "2i", 0.0141, 0.2862, 0.5451], ["H", "2i", 0.0679, 0.6433, 0.5922], ["H", "2i", 0.0348, 0.0902, 0.8725], ["H", "2i", 0.0802, 0.1368, 0.0216], ["H", "2i", 0.2315, 0.6782, 0.7597], ["H", "2i", 0.262, 0.2877, 0.094], ["H", "2i", 0.2631, 0.0693, 0.5955], ["H", "2i", 0.3166, 0.7048, 0.9674], ["H", "2i", 0.3246, 0.5147, 0.1323], ["H", "2i", 0.348, 0.6855, 0.2424], ["H", "2i", 0.4311, 0.8089, 0.6087], ["H", "2i", 0.4704, 0.6221, 0.437], ["N", "2i", 0.0823, 0.1205, 0.2543], ["N", "2i", 0.1152, 0.1457, 0.3708], ["N", "2i", 0.1151, 0.2979, 0.7376], ["N", "2i", 0.1521, 0.983, 0.2178], ["N", "2i", 0.1392, 0.4235, 0.7116], ["N", "2i", 0.1537, 0.2566, 0.8545], ["N", "2i", 0.3107, 0.4237, 0.3583], ["N", "2i", 0.4575, 0.915, 0.836]], "relaxed_in": "r²SCAN+rVV10", "starting_structure": "a measured one from the Crystallography Open Database"}, "values": {"band_gap_eV": 4.21, "gap_type": "indirect", "valence_top_at": "zone-boundary point k = (0.5, 0, 0.5)", "conduction_bottom_at": "zone-boundary point k = (0, 0, 0.5)", "least_direct_gap_eV": 4.27, "least_direct_gap_at": "near k = (0.22, −0.06, 0.35)", "band_gap_with_spin_orbit_eV": 4.21}, "ground_state": {"method": "r²SCAN+rVV10", "program": "dft", "energy_above_hull_meV_per_atom": 307, "band_gap_eV": 3.44, "magnetic_order": "none"}, "notes_on_the_results": {"notes": ["Spin–orbit coupling doesn't change the gap in r²SCAN on this structure, and so is taken not to change HSE06's.", "The remaining notes are on the crystal's structure and ground state.", "Its volume ends 9% smaller than in the measured structure from which it began. The calculation leaves out thermal and zero-point expansion."]}, "run_times": {"this_property": ["HSE06 single point with band energies (72 atoms, 12 k-points, bands at 7 k-points): 53 s on 32 vCPUs (Intel Xeon).", "r²SCAN single point, 2 runs (72 atoms): 9 s (18 k-points) and 23 s (60 k-points) on 16 vCPUs (AMD EPYC).", "r²SCAN single point with band energies, 2 runs (72 atoms, 18 k-points): 20 s (bands at 74 k-points) and 38 s (bands at 96 k-points) on 16 vCPUs (AMD EPYC).", "r²SCAN+SOC single point with band energies (72 atoms, 18 k-points, with a search for the band edges over many further k-points): 31 s on 16 vCPUs (AMD EPYC).", "Together these used 61 vCPU-minutes.", "Of these, the runs added for a study of the band edges with spin–orbit coupling (methods run: r²SCAN, r²SCAN+SOC) used 32 vCPU-minutes.", "A calculation may also rest on runs that weren't added for it."]}}